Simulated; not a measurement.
{"formula": "PtGe", "space_group": "Pnma", "property": "relaxed structure and ground state", "method": {"name": "RPBE", "program": "dft", "in_general": "The crystal is relaxed with density functional theory in a plane-wave PAW code, using RPBE, a GGA functional, with spin. DFT starts from a learned potential's guess (PET-MAD or PET-OMat) where that lies near the starting structure, and from the starting structure too where the guess goes far. A few collinear magnetic orders are tried wherever a moment survives, and the relaxation keeps the starting symmetry unless such an order lowers it. All this is at 0 K, for perfectly ordered crystals, without zero-point energy, spin–orbit coupling, a Hubbard U or long-range dispersion forces."}, "structure": {"cell": {"a": 5.868, "b": 3.773, "c": 6.22}, "sites": [["Pt", "4c", 0.0031, 0.25, 0.1932], ["Ge", "4c", 0.3129, 0.25, 0.9121]], "relaxed_in": "RPBE", "starting_structure": "a measured one from the Crystallography Open Database", "before_relaxation": {"space_group": "Pnma", "cell": {"a": 5.719, "b": 3.697, "c": 6.084}, "sites": [["Pt", "4c", 0.0005, 0.25, 0.1908], ["Ge", "4c", 0.315, 0.25, 0.91]]}}, "values": {"volume_Å3_per_atom": 17.21, "density_g_per_cm3": 12.91, "formation_energy_eV_per_atom": -0.451, "band_gap_eV": 0.0, "magnetic_order": "none"}, "measured": ["Measured at an unlisted temperature: a = 5.719 Å, b = 3.697 Å and c = 6.084 Å (Graeber et al., Acta Crystallographica B 29, 1991, 1973; COD 2107071). The relaxed volume is 7.1% larger. In the measured cell, the relaxed fractional coordinates put every atom within 0.03 Å of its measured place."], "notes_on_the_results": {"notes": ["Relaxed PtGe: space group Pnma, 8 atoms in the primitive cell, 17.21 Å³ per atom, 12.91 g/cm³", "Neighbours: Pt has 6 Ge at 2.52 to 2.73 Å and 4 Pt (2 at 3.02 and 2 at 3.06 Å). Ge has 6 Pt at 2.52 to 2.73 Å. The shortest Ge–Ge distance is 3.09 Å.", "Formation energy: −0.451 eV per atom, from fcc Pt (space group Fm-3m) and Ge (space group Fd-3m).", "Magnetism: no moments. No lower state came from starting with parallel spins.", "Band gap (RPBE): none, so it is a metal. Its electrons could fill whole bands, but these overlap the next by at least 1.58 eV. The density of states at the Fermi level, averaged over about 0.1 eV, is 0.27 per eV per atom."]}, "run_times": {"this_calculation": ["RPBE single point, 5 runs (8 atoms): from 6 s (224 k-points, light settings) to 12 s (224 k-points, spin-polarised, light settings) on 4 vCPUs, summing to 48 s.", "RPBE relaxation (8 atoms, 300 k-points, 6 steps): 24 s on 4 vCPUs (Intel Xeon).", "RPBE relaxation (8 atoms, 648 k-points, 5 steps): 11 s on 16 vCPUs (Intel Xeon).", "RPBE single point with band energies (8 atoms, 320 k-points, bands at 282 k-points): 21 s on 4 vCPUs (Intel Xeon).", "Together these used 9.1 vCPU-minutes."]}}